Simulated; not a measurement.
{"formula": "SrCrAmO4", "space_group": "I4mm", "property": "refractive index and optical absorption", "method": {"name": "r²SCAN+U by independent particles, moved to HSE06's gap, without excitons, local fields, phonons or spin–orbit coupling", "program": "dft", "known_error": "We have no test on magnets, and in our tests on 54 other crystals with direct gaps over 1.2 eV, it missed the refractive index measured below the gap by 3% on average."}, "notes": ["Spin–orbit coupling, which is left out, splits a partly filled f shell, and may change the gap and this spectrum markedly.", "HSE06 can hold up moments and open a false gap in a compound that is really a metal, as many with one d electron or a mixed valence are.", "The onsets share the error of HSE06's gap. We have no test on such magnets, and in our tests on four magnetic dioxides of actinides HSE06 missed the measured gap by 0.3 eV on average.", "The remaining notes are on the crystal's structure and ground state.", "Nearly all the compounds of Am from which the hull is built are copies of like elements' compounds, so a missing competing phase is likelier than usual.", "A partly filled 5f shell has several states in r²SCAN, and a calculation can end in one that is up to 0.1 eV per atom above the lowest, with another gap and another ranking of the magnetic orders. In our tests against measurement, r²SCAN bound trivalent americium too weakly, by about 0.8 eV for each Am atom, and tetravalent by 0.4. So it can make americium divalent where it really isn't.", "The ground state's moments on americium are the spins alone, without the orbital moments that spin–orbit coupling brings. In trivalent americium, the usual kind, the orbital moment cancels the spin, so americium may really have no moment.", "r²SCAN puts the filled 5f levels of americium too high and the empty ones too low, so the real gap may be much wider than r²SCAN's, as it was by 1.5 to 2 eV in our tests of three dioxides.", "With spin–orbit coupling a gap in r²SCAN+U is usually too narrow, so it needn't be nearer the real one than the gap without.", "r²SCAN+U can choose the wrong magnetic order, or give one to a crystal that really has none."], "caution": "Some of these results are doubtful; see the notes after them.", "structure": {"cell": {"a": 3.84, "c": 12.257}, "sites": [["Sr", "2a", 0, 0, 0], ["Cr", "2a", 0, 0, 0.3594], ["Am", "2a", 0, 0, 0.7163], ["O", "2a", 0, 0, 0.1955], ["O", "2a", 0, 0, 0.5297], ["O", "4b", 0, 0.5, 0.3515]], "relaxed_in": "r²SCAN+U (U = 1 eV on Cr)", "starting_structure": "a guess, made by putting other elements into another crystal's structure, with its cell estimated from like compounds, by learned potentials and a fit to DFT's volumes"}, "values": {"refractive_index_at_long_wavelengths": 2.11, "electronic_permittivity": 4.46, "refractive_index_at_589_nm": 2.19, "refractive_index_at_589_nm_by_polarisation": {"across c": 2.16, "along c": 2.24}, "birefringence_at_long_wavelengths": 0.084, "birefringence_at_589_nm": 0.108, "abbe_number": null, "onset_of_direct_absorption_at_1_per_μm_eV": 2.74, "onset_above_band_gap_eV": 0.03, "onset_of_direct_absorption_at_10_per_μm_eV": 3.2, "direct_absorption_at_589_nm_per_μm": 0, "efficiency_of_an_ideal_solar_cell_0.5_μm_thick_by_direct_absorption_percent": 7.5}, "ground_state": {"method": "r²SCAN+U", "program": "dft", "energy_above_hull_meV_per_atom": 0, "magnetic_order": "antiferromagnetic"}, "notes_on_the_results": {"notes": ["Every transition is moved up by 2.24 eV, which makes the least direct gap 2.74 eV, as in HSE06. The band gap in HSE06 is 2.71 eV, and without phonons nothing is absorbed between the two.", "The transition across r²SCAN+U's least direct gap is forbidden or nearly so: its Kane energy 2|p|²/m is under 0.01 eV. No transition at that point up to 3.0 eV higher has a mean Kane energy of 1 eV.", "The polarisations' onsets lie close together: their spread, from where one reaches 1 per μm to where all do, is 0.01 eV.", "Up to 10 eV, the mean ε₂, smoothed by 0.1 eV, has peaks of 1.7 at 3.4 eV, 0.82 at 5.0 eV and 5.4 at 8.6 eV.", "The mean index rises by 0.0880 from 656 to 486 nm, for an Abbe number of 13.5, which doesn't count, since the crystal absorbs at or near those wavelengths.", "Sunlight (AM1.5G) offers 3.9 mA/cm² above the band gap of 2.71 eV, of which a film 500 nm thick on a mirror, with no reflection at its front, absorbs 3.4. With only the radiative loss of a perfect absorber with that gap, a film's efficiency would be 7.5%. That is as uncertain as the absorption near the edge.", "The shift exceeds the gap that it corrects, so the strength of the absorption near the edge is uncertain. Where that absorption is strong, the index is uncertain too, even at long wavelengths. In a magnet one shift for all transitions is crude, and those within an ion's own shell, which colour many such crystals, are missing. Its magnetic order, with its orbitals, has less symmetry than the given structure, and so adds to any difference between polarisations. Domains, or warmth, would average that part out. With Am, spin–orbit coupling could lower the edge by anything from almost nothing to about 1.2 eV, and no value from this spectrum is corrected for that. If p, d or f levels of Am form a band edge, spin–orbit coupling mixes them, which can brighten a weak or forbidden transition, though not one that parity forbids. r²SCAN+U misplaces the f levels of Am, so the transitions from or to them are unreliable.", "The order of its spins splits polarisations that the given structure makes alike, so the spread of the onsets is unsure, and the birefringence may owe something to that order.", "The remaining notes are on the crystal's structure and ground state.", "In its magnetic order, a distortion strains the crystal by up to 0.3% and shifts atoms by up to 0.03 Å, which is averaged out in the structure that is given."]}, "run_times": {"this_property": ["HSE06 single point with band energies, 2 runs (28 atoms, 18 k-points, bands at 7 k-points, spin-polarised): 9.9 to 25 min each on 16 vCPUs.", "PBEsol+U single point, 2 runs (28 atoms, 12 k-points, spin-polarised): 60 s to 2.3 min each on 4 vCPUs (Intel Xeon).", "PBEsol+U search for the lowest filling of the orbitals (28 atoms, 12 k-points, spin-polarised, light settings): 5.3 min on 4 vCPUs (Intel Xeon).", "r²SCAN+U single point with independent-particle optics, 2 runs (28 atoms, 144 k-points, spin-polarised): 8.3 min (1 k-point for the optics, 124 empty bands) and 1.7 h (168 empty bands, k·p interpolation between the k-points) on 16 vCPUs (AMD EPYC).", "Together these used 40 vCPU-hours."]}}